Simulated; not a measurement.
{"formula": "La4In", "space_group": "I4/m", "property": "relaxed structure and formation energy", "method": {"name": "r²SCAN", "program": "dft", "known_error": "On alloys and other crystals with few anions or none in our tests, it missed measured formation enthalpies by 0.05 eV per atom and volumes by 1.5% on average. Its competing phases and elements may have used any of our builds. Put on one zero, their energies agreed within 0.13 meV per atom in nine of ten, but about one magnetic run in fifty ended in another state."}, "notes": ["A learned potential took the relaxation's first steps, and DFT finished it. No distortion of lower symmetry was looked for, except any that an order of spins or orbitals brings, so the crystal may be unstable against one.", "The hull is built from a list of measured and predicted phases of these elements, in the same method. Most of those were relaxed by a learned potential and then loosely by DFT, which in a few left the potential's cell as it was.", "The states at the Fermi level are averaged over about 0.1 eV.", "The formation energy is relative to double hcp La and tetragonal In.", "Our list of phases has no other structure of this formula, so none was compared."], "values": {"formation_energy_eV_per_atom": -0.288, "energy_above_hull_meV_per_atom": 25, "cohesive_energy_eV_per_atom": 3.91, "band_gap_eV": 0.0, "states_at_fermi_level_per_eV_per_atom": 1.14, "unenhanced_sommerfeld_coefficient_mJ_per_K2_per_mol_of_atoms": 2.7, "density_g_per_cm3": 6.7, "volume_Å3_per_atom": 33.25, "magnetic_order": "none", "dimensions_of_bonding": 3, "is_polar": false, "nearest_neighbours_Å": {"La–La": 3.39, "La–In": 3.53}, "neighbours": {"La": "9 La at 3.39 to 3.81 Å and 3 In (1 at 3.53 and 2 at 3.62 Å) [cuboctahedron]", "In": "12 La (4 at 3.53 and 8 at 3.62 Å) [cuboctahedron]"}, "lowest_mixture_of_other_formulas": [{"formula": "La3In", "space_group": "P6_3/mmc", "share_of_atoms": 0.8, "formation_energy_eV_per_atom": -0.392, "structure_is_by_analogy": true}, {"formula": "La", "share_of_atoms": 0.2}], "energy_above_that_mixture_meV_per_atom": 25}, "structure": {"cell": {"a": 8.18, "c": 4.969}, "sites": [["La", "8h", 0.2003, 0.3817, 0], ["In", "2a", 0, 0, 0]], "relaxed_in": "r²SCAN", "before_relaxation": {"source": "a calculated one from the Alexandria database", "space_group": "I4/m", "cell": {"a": 8.153, "c": 5}, "sites": [["La", "8h", 0.2008, 0.3847, 0], ["In", "2a", 0, 0, 0]]}}, "notes_on_the_results": {"notes": ["The La₃In in the mixture lies 6 meV per atom below a measured form, which is in space group Pm-3m (COD 1538828).", "No lower state came from starting with parallel or opposed spins. The first, coarse run had moments, which died in the relaxation."]}, "run_times": {"relaxation_and_ground_state": ["The learned potential PET-MAD, first guess at the structure, which DFT may not use (5 atoms): 9 s on 4 vCPUs (AMD EPYC).", "r²SCAN single point, 14 runs: from 7 s (5 atoms, 180 k-points, light settings) to 24 s (5 atoms, 180 k-points, spin-polarised, light settings) on 4 vCPUs (AMD EPYC), summing to 3.6 min.", "r²SCAN single point, 2 runs (10 atoms, 90 k-points, spin-polarised, light settings): 5 to 9 s each on 16 vCPUs (AMD EPYC).", "r²SCAN relaxation, 2 runs (5 atoms, 256 k-points, spin-polarised, 7 steps): 11 to 17 s each on 16 vCPUs (AMD EPYC).", "r²SCAN single point with band energies (5 atoms, 256 k-points, bands at 191 k-points): 17 s on 4 vCPUs (AMD EPYC).", "Together these used 27 vCPU-minutes."]}}